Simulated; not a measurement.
{"subject": "A step of wet etching: the Ge–H bond of Ge(SiH₃)₃–H, attacked in water by HF₂⁻ with NH₄⁺, with 3 further water molecules", "context": "The cluster is a free molecule that stands for one site of SiGe, with no lattice to hold it. The etchant is met in buffered HF. Clusters and etchants are crossed systematically, so this needn't be a workable etch, and one step's rate isn't a film's etch rate.", "cluster_smiles": "[SiH3][Ge:1]([SiH3])([SiH3])[H:2]", "etchant_smiles": "[F-:3].F.[NH4+]", "numbered_atoms": "1 is the centre, 2 leaves it, and 3 or an atom like it attacks. Protons on N, O, S and halogens are free to move, so the names are of the starting forms.", "total_charge": 0, "method": {"search": "A learned potential (OrbMol-v2), with a correction for the solvent that we fitted to DFT, searched at random for the complexes, intermediates and saddles, with protons passing directly or by way of the other molecules. It kept only paths on which the named etchant breaks the named bond, though a water may bind the centre too, and which leave the cluster's other bonds whole. So an attack by another of the molecules, on another bond or on a capping group may be faster. Most of that search ran on a quicker network that we taught to copy the potential, which then refined the lowest. All structures are closed shells, so no path by way of radicals, or of the solid's own electrons and holes, was searched.", "structures_and_vibrations": "B3LYP-D4 in PySCF, in a C-PCM continuum of water with SMD's radii (but at least 2 Å for metals), then converged the lowest candidates, followed each saddle downhill to both its ends by relaxations in short steps, and gave the vibrations, by differences of its forces. Its basis is def2-SVP on H to F, and def2-TZVP on heavier atoms without the main groups' f functions, with diffuse functions on N, chalcogens and halogens. Every structure, vibration and energy here is from DFT or beyond. ", "energies": "Final energies are single points by PySCF, in the def2-TZVPD basis with density fitting, in SMD's continuum of water at 25 °C, with SMD18's radii for Br and I and at least 2 Å for each metal. Elements past Kr have def2's scalar-relativistic core potentials, and there is no other relativity, no spin–orbit coupling and no counterpoise correction. The second continuum is C-PCM, with 1.2 times the van der Waals radii (1.32 Å for H, and at least 2.4 Å for metals) and no surface tensions. The values in a vacuum are on the same structures. There most ions with two or more negative charges don't bind their last electrons, which only the basis holds in. CCSD(T) is a composite estimate of its basis limit in a vacuum, with ωB97M-V's solvation energy added: Hartree–Fock in quadruple zeta, MP2's correlation extrapolated from triple and quadruple zeta (both by PySCF), and Psi4's DLPNO-CCSD(T) less its local MP2 in triple zeta, with its normal cut-offs, but for a tight one on pairs and looser ones on triples. The bases are jun-cc-pV(n+d)Z for H, B to F and Al to Cl, cc-pwCVnZ for the d block, and aug-cc-pwCVnZ less its highest diffuse shell for the heavier p block, with core potentials from Cu on. The d block's outer cores and the heavier p block's d shells are correlated, and other cores are frozen. On 14 small reactions of ours, the local approximation was 0.014 eV (0.6% of their mean size) from canonical CCSD(T) on average, and at most 0.04 eV (3%), and bound every complex a little too weakly.", "charges_and_bond_orders": "Charges, Wiberg's bond orders (both in intrinsic atomic orbitals) and frontier levels are ωB97M-V's in SMD. Atoms are numbered by their lines in that point's own structure, and angles are in degrees.", "free_energies": "A free energy adds to each method's energy the zero-point and thermal terms of a rigid rotor and harmonic oscillator, with Grimme's free-rotor entropy for soft modes, at 1 mol/L. Each state is the lowest arrangement that was found for it, with no symmetry number or entropy of conformers, so values are for one bond. Changes of conformer and of hydrogen bonds, the moves of protons away from an intermediate's centre or within the reactants' and products' complexes, and a metal's uptake of water are all taken to be fast.", "barriers_and_rates": "The barrier is the largest rise in free energy along the path, from the separate reactants, their complex, or any intermediate that is reached before that rise's top. B3LYP-D4, with estimated thermal terms, judges which minima off the path are so reached. But where such a minimum seemed deep enough to raise the barrier, and its way in lay within about 30 kJ/mol of that top, ωB97M-V at 25 °C settles it for all methods. Every method's barrier is along the path that is lowest by ωB97M-V, which needn't be its own lowest. Rates are Eyring's, with no tunnelling or recrossing. The continuum is that of pure water at 25 °C at every temperature, which is a rough stand-in for a hot or concentrated bath, and its own entropy is counted in the energy. Bringing molecules together costs a gas's entropy here, so a barrier from the separate reactants probably grows too fast with temperature, by roughly 15 kJ/mol in 100 K, and these rates give no reliable activation energy."}, "known_errors": "These calculations missed their check against measurements, in every method. On 31 measured rates of molecules in water, ωB97M-V's barriers are 13 kJ/mol (17%) off on average, which is over a hundredfold in rate. It orders 49 of 53 clearly different pairs of molecules' rates rightly, but its differences are about as far off as the measured ones are large. Against 19 etch rates of Si, Ge and their compounds, each taken as one site's barrier, it's 27 kJ/mol (30%) off, and orders only 16 of 21 clear pairs rightly, so it doesn't predict selectivities. Its 22 activation energies are 30 kJ/mol (51%) too low on average. No molecule tested an oxidation, fluoride's attack on Si, or any bond of Si or Ge but Si–O, and nothing tested HfO₂, ZrO₂, a low-k film or any III–V compound but AlN. For bonds of Ge, ωB97M-V rightly makes SiGe slower than Si in TMAH, but with a barrier 40 kJ/mol (46%) too high. That of Ge in H₂O₂ is 57 (83%) too high, which wrongly makes it slower than Si there, though it really etches far faster. In our own tests, three new searches in place of the one, with an earlier and less thorough way of following them up, moved 102 barriers by 4 kJ/mol (6%) on average, 13 of them by over 10, and by at most 26. Converging and vibrating the structures again in a triple-zeta basis on every atom moved 21 smaller cases' barriers by 1.2 kJ/mol (1.4%) on average, and by at most 4. The forces leave out the grid's response. Adding it, on a finer grid, moved 34 structures' free energies by 0.3 kJ/mol on average (0.4% of a typical barrier), and by at most 3.", "separate_reactants": {"about": "The zero of every level is the cluster alone at 1 mol/L, and the etchant together with its waters at 1 mol/L, each in the continuum. That leaves out the coming together of HF₂⁻ and NH₄⁺ from a dilute bath, whose free energy is +11 kJ/mol by ωB97M-V at 1 mol/L, from three waters round each.", "cluster": {"centre": "Ge2", "centre's_charge": -0.13, "centre's_neighbours": [{"atoms": "Ge2–H8", "group": "H, which leaves", "length_ang": 1.547, "bond_order": 0.97, "charge": -0.05}, {"atoms": "Ge2–Si1", "group": "SiH₃", "length_ang": 2.391, "bond_order": 0.99, "charge": 0.45, "angle_from_the_leaving_atom": 108}, {"atoms": "Ge2–Si3", "group": "SiH₃", "length_ang": 2.391, "bond_order": 0.99, "charge": 0.45, "angle_from_the_leaving_atom": 109}, {"atoms": "Ge2–Si4", "group": "SiH₃", "length_ang": 2.391, "bond_order": 0.99, "charge": 0.45, "angle_from_the_leaving_atom": 108}], "highest_filled_eV": -9.609, "lowest_empty_eV": 1.008}, "etchant_with_its_waters": {"molecules": "HF₂⁻ + NH₄⁺ + 3 H₂O", "highest_filled_eV": -11.541}}, "mechanism": "direct: no adduct of the new group was found to lie on the path", "lowest_path_found": [{"point": "the reactants' complex", "molecules": "GeSi₃H₁₀ + HF₂⁻ + NH₄⁺ + 3 H₂O", "free_energy_at_25_C_kJ_per_mol": {"ωB97M-V": 25.1, "PBE0-D3(BJ)": 24.7, "r²SCAN-D4": 25.6, "LC-ωPBE-D3(BJ)": 22.2, "ωB97M-V in C-PCM": 36.9}, "energy_without_thermal_terms_by_ωB97M-V_kJ_per_mol": -28.9, "centre": "Ge2", "centre's_charge": -0.13, "centre's_neighbours": [{"atoms": "Ge2–H5", "group": "H, which leaves", "length_ang": 1.539, "bond_order": 0.96, "charge": -0.06}, {"atoms": "Ge2–Si1", "group": "SiH₃", "length_ang": 2.391, "bond_order": 0.99, "charge": 0.44, "angle_from_the_leaving_atom": 108}, {"atoms": "Ge2–Si3", "group": "SiH₃", "length_ang": 2.391, "bond_order": 0.99, "charge": 0.44, "angle_from_the_leaving_atom": 109}, {"atoms": "Ge2–Si4", "group": "SiH₃", "length_ang": 2.39, "bond_order": 0.99, "charge": 0.45, "angle_from_the_leaving_atom": 108}]}, {"point": "saddle 1", "what": "Between the two ends of its descents, Ge2–F6 forms, Ge2–F7 forms, Ge2–H5 breaks and H21 moves from F7 to H5.", "unstable_mode_per_cm": "525i", "that_mode_mostly_changes": ["F7–H21", "H5–H21"], "free_energy_at_25_C_kJ_per_mol": {"ωB97M-V": 135.4, "PBE0-D3(BJ)": 136.7, "r²SCAN-D4": 125.0, "LC-ωPBE-D3(BJ)": 139.4, "ωB97M-V in C-PCM": 143.8}, "energy_without_thermal_terms_by_ωB97M-V_kJ_per_mol": 86.6, "centre": "Ge2", "centre's_charge": 0.19, "centre's_neighbours": [{"atoms": "Ge2–H5", "group": "H₂, which leaves", "length_ang": 1.966, "bond_order": 0.31, "charge": -0.23}, {"atoms": "Ge2–Si1", "group": "SiH₃", "length_ang": 2.396, "bond_order": 0.97, "charge": 0.46, "angle_from_the_leaving_atom": 90}, {"atoms": "Ge2–Si3", "group": "SiH₃", "length_ang": 2.393, "bond_order": 0.97, "charge": 0.46, "angle_from_the_leaving_atom": 86}, {"atoms": "Ge2–Si4", "group": "SiH₃", "length_ang": 2.394, "bond_order": 0.97, "charge": 0.46, "angle_from_the_leaving_atom": 82}, {"atoms": "Ge2–F6", "group": "F", "length_ang": 2.035, "bond_order": 0.33, "charge": -0.62, "hydrogen_bonds_accepted": 2, "angle_from_the_leaving_atom": 176}, {"atoms": "Ge2–F7", "group": "FH", "length_ang": 3.557, "bond_order": 0.03, "charge": -0.64, "hydrogen_bonds_accepted": 2, "angle_from_the_leaving_atom": 33}], "other_changing_bonds": [{"atoms": "H5–H21", "length_ang": 0.973, "bond_order": 0.48}, {"atoms": "F7–H21", "length_ang": 1.213, "bond_order": 0.34}]}, {"point": "the products' complex", "molecules": "GeSi₃H₉F₂⁻ + NH₄⁺ + H₂ + 3 H₂O", "free_energy_at_25_C_kJ_per_mol": {"ωB97M-V": 19.3, "PBE0-D3(BJ)": 37.5, "r²SCAN-D4": 24.6, "LC-ωPBE-D3(BJ)": 26.2, "ωB97M-V in C-PCM": 28.3}, "energy_without_thermal_terms_by_ωB97M-V_kJ_per_mol": -15.9, "centre": "Ge2", "centre's_charge": 0.39, "centre's_neighbours": [{"atoms": "Ge2–H5", "group": "H₂, which leaves", "length_ang": 3.675, "bond_order": 0, "charge": 0.0}, {"atoms": "Ge2–Si1", "group": "SiH₃", "length_ang": 2.392, "bond_order": 0.97, "charge": 0.45}, {"atoms": "Ge2–Si3", "group": "SiH₃", "length_ang": 2.391, "bond_order": 0.97, "charge": 0.44}, {"atoms": "Ge2–Si4", "group": "SiH₃", "length_ang": 2.395, "bond_order": 0.97, "charge": 0.43}, {"atoms": "Ge2–F6", "group": "F", "length_ang": 2.447, "bond_order": 0.13, "charge": -0.64, "hydrogen_bonds_accepted": 3}, {"atoms": "Ge2–F7", "group": "F", "length_ang": 1.88, "bond_order": 0.49, "charge": -0.65, "hydrogen_bonds_accepted": 0}]}], "barrier": {"at_25_C_kJ_per_mol": {"ωB97M-V": 135.4, "PBE0-D3(BJ)": 136.7, "r²SCAN-D4": 125.0, "LC-ωPBE-D3(BJ)": 139.4, "ωB97M-V in C-PCM": 143.8}, "range_over_the_methods_kJ_per_mol": 18.8, "that_range_as_percent_of_ωB97M-V's_barrier": 14, "by_ωB97M-V_it_runs": "from the separate reactants to saddle 1", "its_parts_by_ωB97M-V_kJ_per_mol": {"energy_in_a_vacuum": 111.0, "the_continuum": -24.4, "zero_point_energy": -0.7, "thermal_enthalpy": 3.6, "minus_T_times_entropy": 45.9}, "the_same_rise_by_the_structures'_B3LYP-D4_kJ_per_mol": 136.7}, "rates": [{"celsius": 25, "barrier_by_ωB97M-V_kJ_per_mol": 135.4, "log10_of_the_rate_per_second_with_1_mol_per_L_of_etchant_with_its_parts_together": {"ωB97M-V": -10.9, "PBE0-D3(BJ)": -11.2, "r²SCAN-D4": -9.1, "LC-ωPBE-D3(BJ)": -11.6, "ωB97M-V in C-PCM": -12.4}}, {"celsius": 80, "barrier_by_ωB97M-V_kJ_per_mol": 144.4, "log10_of_the_rate_per_second_with_1_mol_per_L_of_etchant_with_its_parts_together": {"ωB97M-V": -8.5, "PBE0-D3(BJ)": -8.7, "r²SCAN-D4": -6.9, "LC-ωPBE-D3(BJ)": -9.1, "ωB97M-V in C-PCM": -9.7}}], "net_reaction": {"about": "That bond's reaction with the neutral reagent, between separate molecules in the continuum with no explicit water, each at 1 mol/L but for water, which is pure. Against eight measured equilibria, ωB97M-V's net reactions are 28 kJ/mol (109%) too favourable for the four in which HF replaces a borate's OH, and 6 (47%) off on average for the rest. Against the NBS tables (Wagman et al., J. Phys. Chem. Ref. Data 11, Suppl. 2, 1982), ωB97M-V in SMD hydrates a lone HF 14 kJ/mol (43%) too weakly, and a water 4 kJ/mol (16%) too strongly, which by itself makes the side with HF too high.", "smiles": "F + [SiH3][GeH]([SiH3])[SiH3] >> [F][Ge]([SiH3])([SiH3])[SiH3] + [H][H]", "free_energy_at_25_C_kJ_per_mol": {"ωB97M-V": -15.0, "PBE0-D3(BJ)": -6.5, "r²SCAN-D4": -20.0, "LC-ωPBE-D3(BJ)": -8.9, "CCSD(T)": -5.6, "ωB97M-V in C-PCM": -17.6}, "energy_without_thermal_terms_by_ωB97M-V_kJ_per_mol": -9.3}, "starts_in_the_search": 10598, "series": ["Ge–H, with H or SiH₃ on the centre, in which what changes is the number of SiH₃ groups on the centre", "Ge–H, with OH or SiH₃ on the centre, in which what changes is the number of SiH₃ groups on the centre", "Ge–H, with F or SiH₃ on the centre, in which what changes is the number of SiH₃ groups on the centre", "Ge–H, with SiH₃ or GeH₃ on the centre, in which what changes is the number of GeH₃ groups on the centre", "M–H with three M′H₃ groups, in which what changes is the elements M and M′", "Ge(SiH₃)₃–H with each etchant"], "structures_ang": {"the separate cluster": ["Si 1.517 1.681 0.146", "Ge -0.335 0.299 -0.470", "Si 0.434 -1.801 -1.315", "Si -1.781 -0.033 1.405", "H 1.044 3.000 0.644", "H 2.298 1.022 1.225", "H 2.415 1.908 -1.017", "H -1.134 1.016 -1.584", "H 1.203 -2.516 -0.263", "H -0.711 -2.656 -1.726", "H 1.320 -1.600 -2.492", "H -2.950 -0.870 1.029", "H -2.279 1.270 1.921", "H -1.041 -0.719 2.496"], "the reactants' complex": ["Si 2.510 -0.319 -2.094", "Ge 1.167 -0.889 -0.200", "Si -0.299 -2.696 -0.749", "Si 2.539 -1.485 1.665", "H 0.336 0.346 0.192", "F -1.133 2.892 1.141", "F -0.199 1.698 2.880", "N -2.610 0.737 0.268", "O -1.530 0.847 -2.371", "O -1.533 -0.682 2.537", "O -0.069 2.929 -1.313", "H 3.343 0.878 -1.807", "H 1.650 -0.023 -3.270", "H 3.412 -1.449 -2.442", "H 0.502 -3.882 -1.152", "H -1.193 -2.327 -1.877", "H -1.140 -3.071 0.418", "H 3.435 -0.362 2.045", "H 1.693 -1.830 2.839", "H 3.378 -2.665 1.329", "H -0.610 2.266 2.082", "H -3.634 0.774 0.271", "H 0.886 2.781 -1.245", "H -2.263 0.562 -0.700", "H -2.211 1.645 0.588", "H -0.954 0.138 -2.694", "H -0.918 1.565 -2.074", "H -0.910 -1.419 2.445", "H -0.973 0.100 2.736", "H -0.394 2.933 -0.380", "H -2.279 0.009 0.932"], "saddle 1": ["Si -1.158 1.759 0.982", "Ge 0.129 0.897 -0.846", "Si 1.332 -1.172 -0.813", "Si 0.629 2.419 -2.624", "H 1.758 1.698 -0.091", "F -1.498 0.086 -1.761", "F 2.125 1.439 2.048", "N 1.119 -0.745 3.281", "O -2.675 -1.503 0.016", "O -0.755 -1.045 -4.093", "O -0.846 -2.212 1.921", "H -2.578 1.863 0.559", "H -0.660 3.112 1.335", "H -1.080 0.886 2.178", "H 1.989 -1.388 0.499", "H 0.435 -2.315 -1.112", "H 2.386 -1.103 -1.859", "H 0.682 3.805 -2.091", "H 1.953 2.081 -3.208", "H -0.402 2.353 -3.692", "H 1.908 1.572 0.862", "H 0.713 -0.445 4.173", "H 1.885 -1.400 3.473", "H 0.384 -1.231 2.713", "H 1.499 0.094 2.774", "H -2.299 -0.921 -0.686", "H -3.430 -1.012 0.374", "H -1.070 -0.663 -3.243", "H -0.514 -1.957 -3.876", "H -0.472 -3.037 1.578", "H -1.490 -1.916 1.229"], "the products' complex": ["Si -1.078 -2.973 -0.545", "Ge -1.205 -0.721 -1.339", "Si 0.578 0.025 -2.747", "Si -2.152 0.879 0.169", "H -1.508 2.709 -2.622", "F 0.641 -0.575 0.260", "F -2.602 -0.871 -2.589", "N 1.662 1.817 0.861", "O 0.199 -0.912 2.840", "O 0.536 1.737 3.457", "O 2.927 -1.888 -0.076", "H 0.248 -3.560 -0.863", "H -2.129 -3.813 -1.180", "H -1.277 -3.007 0.927", "H 1.661 -0.992 -2.777", "H 1.138 1.301 -2.232", "H 0.099 0.244 -4.138", "H -3.472 1.344 -0.334", "H -2.345 0.269 1.509", "H -1.257 2.055 0.308", "H -2.004 2.264 -2.990", "H 2.687 1.833 0.864", "H 1.312 0.880 0.531", "H 1.316 2.557 0.242", "H 1.298 1.963 1.831", "H 0.330 -0.847 1.860", "H -0.696 -1.265 2.950", "H 0.325 0.778 3.323", "H -0.323 2.181 3.509", "H 2.064 -1.419 0.026", "H 3.028 -1.994 -1.034"]}, "run_times": ["search by a learned potential (OrbMol-v2) plus a model of solvation (31 atoms): 996 s on 32 vCPUs (AMD EPYC).", "convergence of saddles, with the descents to their ends, by B3LYP-D4 in C-PCM water, in PySCF (31 atoms): 2,389 s on 16 vCPUs (Intel Xeon).", "relaxation of the lowest candidates by B3LYP-D4 in C-PCM water, in PySCF, 2 runs (31 atoms): 645 to 931 s each on 16 vCPUs (AMD EPYC, Intel Xeon).", "vibrations by B3LYP-D4 in C-PCM water, in PySCF, 3 runs (31 atoms): 719 to 1,154 s each on 32 vCPUs (AMD EPYC).", "search by a learned potential (OrbMol-v2) plus a model of solvation, 3 runs (14 to 17 atoms): 23 to 483 s each on 16 vCPUs (AMD EPYC).", "relaxation of the lowest candidates by B3LYP-D4 in C-PCM water, in PySCF, 5 runs (2 to 17 atoms): 12 to 150 s each on 4 vCPUs (AMD EPYC).", "vibrations by B3LYP-D4 in C-PCM water, in PySCF, 3 runs (14 to 17 atoms): 105 to 161 s each on 16 vCPUs (AMD EPYC).", "search by a learned potential (OrbMol-v2) plus a model of solvation, 2 runs (2 atoms): 11 to 13 s each on 4 vCPUs (AMD EPYC).", "vibrations by B3LYP-D4 in C-PCM water, in PySCF, 2 runs (2 atoms): 4 to 7 s each on 4 vCPUs (AMD EPYC).", "def2-TZVPD single points in PySCF, in four functionals in SMD water, and in ωB97M-V also in C-PCM and a vacuum, 3 runs (31 atoms): 606 to 758 s each on 8 vCPUs (AMD EPYC, Intel Xeon).", "def2-TZVPD single points in PySCF, in four functionals in SMD water, and in ωB97M-V also in C-PCM and a vacuum, 5 runs (2 to 17 atoms): 5 to 171 s each on 4 vCPUs (AMD EPYC)."]}